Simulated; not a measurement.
{"formula": "K2AgSb", "space_group": "Cmcm", "property": "point defect", "of": {"defect": "interstitial H"}, "method": {"name": "r²SCAN+rVV10 supercell at one k-point, searched from several starting structures in PBEsol, corrected for its size, and set against HSE06's band edges", "program": "VASP 6.6.1, with our DFT code for the band edges and the permittivity, and pydefect 0.10.1 for the correction", "known_error": "Hydrogen's levels were 0.07 eV from measured ones on average in eight semiconductors; formation energies were 0.5 eV off for Schottky and Frenkel pairs, nearly all in halides, and a like calculation of neutral oxygen vacancies was 0.8 eV off."}, "notes": ["Charges from +1 to −1 were calculated, in a supercell of 48 atoms whose images lie 10.4 Å apart. There, at one mean-value k-point, away from Γ, VASP relaxed eleven defect structures with PBEsol, and then, with r²SCAN+rVV10, the best at each charge that the defect held. A relaxation stops, often at its first step in the second functional, once it is predicted to gain under 4 meV more in the first or 8 meV in the second, and that gain is counted. One that runs out of steps may have up to 50 meV left. The size correction (after Kumagai and Oba) uses a static permittivity of 7.6 to 12.8 by axis.", "H₂ is taken as no richer than at 1000 K and 1 bar, and all else is at 0 K.", "Only its likeliest places were calculated, so a lower one may have been missed. Only the nearest neighbours are listed, so longer bonds may be left out.", "The remaining notes are on the crystal's structure and ground state.", "The gap in r²SCAN+rVV10 is typically 20 to 30% too narrow, by our tests."], "caution": "Some of these results are doubtful; see the notes after them.", "values": {"host_band_gap_eV": 1.7, "stable_charges": [1, -1], "further_charges_may_be_stable": true, "transition_levels": [{"charges": "+1/-1", "above_valence_band_eV": 0.98, "below_conduction_band_eV": 0.72}], "formation_energy_with_fermi_level_at_valence_band_top_eV": {"+1": 0.61, "-1": 2.57}, "formation_energy_with_fermi_level_in_mid_gap_eV": 1.46, "growth_for_these_energies": {"favours_the_defect": "most", "chemical_potentials_from_elements_at_0_K_eV": {"H": -0.71}, "in_equilibrium_with": ["H₂ gas at 1000 K and 1 bar"]}}, "structure": {"cell": {"a": 10.384, "b": 8.283, "c": 6.199}, "sites": [["K", "8g", 0.1719, 0.3526, 0.25], ["Ag", "4a", 0, 0, 0], ["Sb", "4c", 0, 0.7338, 0.25]], "relaxed_in": "r²SCAN+rVV10", "starting_structure": "a measured one from the Crystallography Open Database"}, "ground_state": {"method": "r²SCAN+rVV10", "program": "our DFT code", "energy_above_hull_meV_per_atom": 0, "magnetic_order": "none"}, "notes_on_the_results": {"notes": ["Aligned by the mean electrostatic potential, HSE06's valence-band top lies 0.21 eV below r²SCAN+rVV10's, and its conduction-band bottom 0.11 eV above r²SCAN+rVV10's, whose gap is 1.38 eV with the supercell's settings. These values leave out spin–orbit coupling, which narrows the ground state's gap by 0.03 eV. Unless it is said below, a deep level stays put while those edges move, so its depth changes by that edge's shift.", "The level (+1/−1) takes more than one electron at once, but there the charge 0 lies 0.09 eV higher with its electron self-trapped (and its self-interaction taken out), so near that a negative U isn't shown.", "At a charge of +1, it has 1 Sb at 1.76 Å. At a charge of −1, it has 1 Ag at 1.83 Å and 3 K at 2.43 to 2.54 Å.", "The following capture's numbers are only for information, and aren't settled, since one of its two states is never stable. At a charge of 0 the defect can capture a hole from the valence-band top, which frees 1.06 eV. The atoms then move, by 3.0 amu^½ Å in mass-weighted distance, and give 0.55 eV to phonons, so the emission peaks at 0.51 eV. Of that relaxation, 0.08 eV is the correction for the cell's size, mostly for the ions' polarisation beyond it. The motion and its forces are only those within the cell. By the forces that set off that motion, the phonons' mean energy is 119 meV, and so the Huang–Rhys factor is 4.6. That makes the band 0.60 eV wide at half its height in the cold, and 0.61 eV at 300 K. The two states' parabolas cross 0.12 eV up, which is the classical barrier to capture without light. Any error in HSE06's gap passes into these energies. This capture is at the level (+1/0), 1.06 eV above the valence-band top and 0.63 eV below the conduction-band bottom. That isn't among the levels above, since the state at a charge of 0 misses being stable by 0.09 eV where it comes nearest. In that state the electron traps itself. 26% of its orbital is on one Sb, with 14% on one H, 10% on one K and 14% in all on two Ag nearby. The Sb's bond to H, of 1.76 Å, lengthens by 0.31 Å, its 2 bonds to Ag, of 2.71 Å, shorten by 0.02 Å, and its 8 bonds to K, of 3.45 to 3.89 Å, change by between −0.16 and +0.05 Å.", "With the Fermi level at the valence-band top, the formation energy is 1.67 eV at a charge of 0. By these runs that charge is never stable.", "The remaining notes are on the crystal's structure and ground state.", "The crystal's relaxation began in space group C222_1 with 8 atoms in the primitive cell, and ended within 0.03 Å of the higher symmetry of space group Cmcm."]}, "run_times": {"this_property": ["Our DFT code, r²SCAN single point, 2 runs (8 atoms): 9 s (36 k-points) and 12 s (144 k-points) on 4 vCPUs (AMD EPYC).", "Our DFT code, r²SCAN single point with band energies, 2 runs (8 atoms, 36 k-points): 9 s (bands at 32 k-points) and 15 s (bands at 67 k-points) on 4 vCPUs (AMD EPYC).", "Our DFT code, HSE06 single point with band energies (8 atoms, 64 k-points, bands at 2 k-points): 79 s on 16 vCPUs (AMD EPYC).", "Our DFT code, r²SCAN single point with band energies (8 atoms, 105 k-points, bands at 4 k-points): 13 s on 4 vCPUs (AMD EPYC).", "Our DFT code, r²SCAN DFPT Γ-point phonons, permittivity and Born charges with their ground state (8 atoms, 72 k-points, 252-point k-mesh for the density and further k-points of its own for the field's response): 79 s on 16 vCPUs (AMD EPYC).", "pydefect, finite-size charge corrections, 15 runs: 2 to 4 s each on 4 vCPUs (AMD EPYC), summing to 42 s.", "Its runs, timed or not, include those on the perfect crystal, and any on an element, but not those behind its hull of competing phases."]}}